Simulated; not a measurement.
{"formula": "BaRu2Ga2B", "space_group": "P4/mmm", "property": "Bader charges", "method": {"name": "r²SCAN, with Bader's analysis of the density", "program": "our DFT code", "known_error": "In our tests on over 100 crystals, our DFT code's and VASP's mean charges of an element differed by 0.01 e in the median, and by about 0.3 e at most, in perchlorates, where our DFT code's match a calculation with all the electrons."}, "notes": ["A Bader charge is not an oxidation state: in a salt it's usually smaller, and in an alloy it also counts how the atoms share the space.", "Our own script averages the atoms' charges, and gives any maximum of the density on a bond between two like atoms of a non-metal or metalloid to those atoms.", "Electrons between the atoms, as in an electride, count as an atom's unless the density has a maximum there."], "values": {"mean_charges_e": {"Ba": 1.22, "Ru": -0.46, "Ga": 0.0, "B": -0.31}, "mean_basin_volumes_Å3": {"Ba": 25.2, "Ru": 18.3, "Ga": 18.6, "B": 9.6}}, "structure": {"cell": {"a": 4.221, "c": 6.106}, "sites": [["Ba", "1a", 0, 0, 0], ["Ru", "2e", 0, 0.5, 0.5], ["Ga", "2h", 0.5, 0.5, 0.2651], ["B", "1b", 0, 0, 0.5]], "relaxed_in": "r²SCAN", "starting_structure": "a calculated one, made by putting other elements into a structure from the Materials Project or the Crystallography Open Database and relaxing it with the learned potential PET-OMat"}, "ground_state": {"method": "r²SCAN", "program": "our DFT code", "energy_above_hull_meV_per_atom": 0, "magnetic_order": "none"}, "run_times": {"this_property": ["Our DFT code, r²SCAN single point with Bader charges (6 atoms, 810 k-points): 18 s on 4 vCPUs (AMD EPYC)."]}}